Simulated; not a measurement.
{"layers_of": "NiCp", "formula": "NiC5H5", "series": "Only the coverage changes.", "abbreviations": {"Cp": "cyclopentadienyl, C5H5"}, "face": "NiSi(010)", "about": "Part of a network of reactions for the thermal atomic layer deposition of NiSi on itself. The slab was cut from the crystal at rev-vdW-DF2's lattice (a = 5.156, b = 3.364, c = 5.600 Å), and is 6.7 Å thick, with its lowest 40% of atoms held and Ni and Si outermost. In rev-vdW-DF2 its surface energy is 16% above that of the lowest face that was tried, (111), at chemical potentials midway between those of the film's equilibria with its two neighbouring solids. In rev-vdW-DF2's tests of this slab with Cl, CO and an adatom, a finer k-mesh than the energies' moved an energy of adsorption by up to 0.01 eV (0.9%), a wider cell (where the site was the same) by 0.05 eV (3.9%), and more held layers by 0.03 eV (2.3%), where the percentages are of those energies' mean size. Large adsorbates in the wide cell also shift the top atoms sideways, by up to 0.5 Å, which those tests don't cover. ", "method": "Plane-wave PAW DFT in our DFT code. rev-vdW-DF2 made the structures and vibrations, from starts that learned potentials proposed, and r²SCAN+rVV10, optB88-vdW and RPBE are single points on those structures. optB88-vdW is close kin to rev-vdW-DF2, so their agreement shows little. RPBE has no dispersion, so it binds large fragments too weakly, to the slab and to each other. A star marks what is adsorbed. Energies are electronic, with no zero-point energy unless they say so. PET-MAD ran with D3 dispersion. The slab is Ni40Si40, with its lowest 32 atoms held, in a cell of 1.16 nm² by 25 Å, with a dipole correction. Its k-mesh is 2×2 shifted for structures and 3×3 shifted for energies, which are extrapolated from a Gaussian smearing of 0.2 eV. Each energy had a search for lower electronic states. rev-vdW-DF2's also tested for a magnet, and the other methods have spin only where it found one. Each layer is the lowest that was found with every copy whole and touching the slab, and with no atom of the slab over about 1.8 Å from its site. It has to repeat with the cell, so an order that doesn't fit is missed. Copies may not come within bonding distance, of about 1.25 single bonds, except by metal, Si or B atoms, or as bare P. Nothing here tests a layer against breaking up, or against a compound of the film. The cell holds only a few copies, and some counts can't pack evenly in it. So where the binding jumps, and by how much, depends on the cell as well as on the ligand. ", "known_errors": ["Against 9 binding energies of H, O and small molecules on Ru, Rh and Ir, derived from measurements, the mean absolute error was 0.33 eV (29% of the mean size) in rev-vdW-DF2, 0.49 (43%) in r²SCAN+rVV10, 0.33 (29%) in optB88-vdW and 0.29 (25%) in RPBE. In rev-vdW-DF2, all of them were too strong. RPBE's error is mostly that of NH₃ and two alkanes, which it binds too weakly or not at all. In rev-vdW-DF2, 7 differences between them of over 0.2 eV (0.61 on average) were 25% off, and 100% had the right sign. So rev-vdW-DF2 missed our pass mark (0.2 eV and 25%, with differences under 50% off and 85% right in sign). Trends between faces are barely tested. No measured case had a halogen, a precursor or a large ligand, or was on Mo or a compound.", "Against the 7 densest layers seen in vacuum on Ru and Rh, the mean absolute error was 0.10 of a layer (17% of the mean size) in rev-vdW-DF2, 0.14 (23%) in r²SCAN+rVV10, 0.10 (17%) in optB88-vdW and 0.08 (14%) in RPBE. Ours end where one more molecule binds by under 30 kT, partly at assumed temperatures, and Cl's and Br's were 56% and 31% too dense in rev-vdW-DF2, though slow sticking may limit the measured ones. Against 2 measured falls of binding with coverage on Ru, the mean absolute error was 0.18 eV (41% of the mean size) in rev-vdW-DF2, 0.15 (34%) in r²SCAN+rVV10, 0.18 (40%) in optB88-vdW and 0.07 (16%) in RPBE. So rev-vdW-DF2 met our pass mark (20% in the layers, and 0.2 eV and 50% in the falls). No measured case was of a large ligand, or on Mo or a compound.", "For 42 random fragments and faces, a search twice as long from another seed differed by 0.010 eV a copy on average over 216 counts (4% of their mean change with coverage), and 0.24 at worst, where no atom of the slab had moved by over 0.8 Å. Where one had, it was 0.037 eV a copy on average over 69 counts (11% of their mean change with coverage), and 0.23 at worst.", "In 54 random cases with no spin in the narrower cells, VASP's r²SCAN+rVV10 gave the changes in a copy's mean energy with coverage within 0.011 eV of this program's on average (2.4% of their mean size), and 0.05 eV at worst."], "search": "At each count the learned potential PET-MAD began 80 to 96 relaxations, of ordered and random arrangements and of changes to the lowest. Another learned potential also ranked the lowest, with short anneals. DFT relaxed up to 5 of each count, and a lower one may exist.", "reaction": "Ni(solid) + 5 CH4(g) → Ni(Cp)* + 7.5 H2(g)", "how_to_read": "A further copy's energy is the mean for those added since the row before. Structures have z from the clean slab's highest atom, and leave out H. Distances between copies leave out H.", "clean_face_in_rev-vdW-DF2": {"sides_Å": [[11.2, 0.0], [-5.6, 10.31]], "repeats_of_its_smallest_cell": 4, "work_function_eV": 5.01, "highest_atoms_Å": "Si 0.46 4.22 -1.63; Si 6.07 4.22 -1.63; Si 0.46 9.38 -1.63; Si 6.07 9.37 -1.63; Si 2.33 1.64 -1.63; Si 7.93 1.64 -1.63; Si 2.33 6.80 -1.62; Si -3.27 6.80 -1.63; Ni 4.52 2.54 -1.64; Ni -1.08 2.54 -1.64; Ni 4.52 7.70 -1.64; Ni -1.08 7.70 -1.64; Ni 3.88 5.13 -1.64; Ni -1.72 5.12 -1.64; Ni 3.88 10.28 -1.64; Ni -1.72 10.28 -1.65; Si 5.20 0.91 -0.01; Si -0.39 0.91 -0.01; Si 5.21 6.07 -0.01; Si -0.39 6.07 -0.01; Si 3.19 3.49 0.00; Si 8.79 3.49 0.00; Si 3.19 8.65 0.00; Si -2.41 8.65 0.00; Ni 1.06 2.65 -0.09; Ni 6.66 2.65 -0.09; Ni 1.06 7.81 -0.09; Ni 6.66 7.81 -0.09; Ni 1.74 0.07 -0.09; Ni 7.34 0.07 -0.09; Ni 1.74 5.23 -0.09; Ni 7.34 5.23 -0.09"}, "layers": [{"copies": 1, "per_nm²": 0.9, "each_further_copy_eV": {"rev-vdW-DF2": 4.0, "r²SCAN+rVV10": 4.46, "optB88-vdW": 4.13, "RPBE": 5.57, "range": "1.57 eV, 35% of their mean size (0.46 eV without RPBE)", "signs": "agree"}, "in_rev-vdW-DF2": {"copies_by_their_bonds": {"C to 1 Ni (×2); C to 1 Si; Ni to 3 Ni and 3 Si": 1}, "bonds_to_the_slab_Å": {"C–Ni": "2.16", "C–Si": "1.95", "Ni–Ni": "2.53 to 2.62", "Ni–Si": "2.21 to 2.35"}, "mean_bader_charge_e": -0.87, "work_function_eV": 4.25, "largest_move_of_a_slab_atom_Å": 0.65, "structure_Å": "Ni -2.22 6.55 0.50; C -2.63 6.22 2.48; C -1.63 5.27 2.17; C -2.27 3.93 1.93; C -3.75 4.20 2.15; C -3.93 5.56 2.43"}}, {"copies": 2, "per_nm²": 1.7, "each_further_copy_eV": {"rev-vdW-DF2": 4.43, "r²SCAN+rVV10": 5.02, "optB88-vdW": 4.37, "RPBE": 5.76, "range": "1.39 eV, 28% of their mean size (0.65 eV without RPBE)", "signs": "agree"}, "mean_of_all_copies_eV": {"rev-vdW-DF2": 4.21, "r²SCAN+rVV10": 4.74, "optB88-vdW": 4.25, "RPBE": 5.66}, "in_rev-vdW-DF2": {"copies_by_their_bonds": {"C to 1 Ni (×2); C to 1 Si; Ni to 4 Ni and 3 Si": 1, "Ni to 1 Ni and 2 Si": 1}, "bonds_to_the_slab_Å": {"C–Ni": "2.15 to 2.16", "C–Si": "1.95", "Ni–Ni": "2.50 to 2.74", "Ni–Si": "2.21 to 2.33"}, "to_the_nearest_other_copy_Å": "3.80", "mean_bader_charge_e": -0.62, "work_function_eV": 4.1, "largest_move_of_a_slab_atom_Å": 0.66, "structure_Å": "Ni 3.36 6.50 0.48; C 2.97 6.19 2.46; C 3.97 5.23 2.15; C 3.33 3.89 1.91; C 1.85 4.16 2.14; C 1.66 5.52 2.43; Ni 9.28 0.14 1.52; C 9.78 -0.61 3.43; C 8.36 -0.44 3.35; C 8.08 0.95 3.14; C 9.32 1.63 3.07; C 10.37 0.67 3.23"}}, {"copies": 3, "per_nm²": 2.6, "each_further_copy_eV": {"rev-vdW-DF2": 4.55, "r²SCAN+rVV10": 5.17, "optB88-vdW": 4.46, "RPBE": 5.95, "range": "1.49 eV, 30% of their mean size (0.71 eV without RPBE)", "signs": "agree"}, "mean_of_all_copies_eV": {"rev-vdW-DF2": 4.32, "r²SCAN+rVV10": 4.88, "optB88-vdW": 4.32, "RPBE": 5.76}, "in_rev-vdW-DF2": {"copies_by_their_bonds": {"C to 1 Ni (×2); C to 1 Si; Ni to 4 Ni and 3 Si": 1, "Ni to 1 Ni and 2 Si": 1, "Ni to 2 Ni and 2 Si": 1}, "bonds_to_the_slab_Å": {"C–Ni": "2.15 to 2.16", "C–Si": "1.95", "Ni–Ni": "2.51 to 2.69", "Ni–Si": "2.21 to 2.33"}, "to_the_nearest_other_copy_Å": "3.78 to 3.85", "mean_bader_charge_e": -0.54, "work_function_eV": 4.03, "largest_move_of_a_slab_atom_Å": 0.69, "structure_Å": "Ni -2.24 11.68 0.47; C -2.68 11.40 2.44; C -1.68 10.43 2.15; C -2.33 9.09 1.92; C -3.81 9.38 2.14; C -3.99 10.74 2.40; Ni 3.70 5.30 1.56; C 4.09 4.59 3.54; C 2.70 4.87 3.41; C 2.54 6.26 3.12; C 3.84 6.84 3.05; C 4.80 5.80 3.29; Ni 8.71 1.90 1.50; C 9.49 2.32 3.42; C 9.18 0.93 3.34; C 7.78 0.80 3.12; C 7.22 2.11 3.07; C 8.27 3.05 3.26"}}, {"copies": 4, "per_nm²": 3.5, "mean_of_all_copies_eV": {"rev-vdW-DF2": 4.52, "r²SCAN+rVV10": 5.09, "optB88-vdW": 4.52, "RPBE": 6.13}, "in_rev-vdW-DF2": {"copies_by_their_bonds": {"Ni to 1 Ni and 2 Si": 2, "C to 1 Ni (×2); C to 1 Si; Ni to 3 Ni and 4 Si": 1, "C to 1 Ni; C to 1 Si; Ni to 3 Ni and 3 Si": 1}, "bonds_to_the_slab_Å": {"C–Ni": "2.20 to 2.30", "C–Si": "1.98 to 2.01", "Ni–Ni": "2.44 to 2.72", "Ni–Si": "2.21 to 2.56"}, "to_the_nearest_other_copy_Å": "2.74 to 3.61", "contacts_of_bonding_length_between_copies": {"Ni–Ni": 1}, "mean_bader_charge_e": -0.58, "work_function_eV": 3.91, "largest_move_of_a_slab_atom_Å": 0.98, "structure_Å": "Ni -5.97 8.78 0.52; C -4.01 9.99 2.31; C -4.54 11.27 2.13; C -6.04 11.18 2.03; C -6.34 9.75 2.33; C -5.12 9.04 2.43; Ni 3.56 6.61 0.57; C 3.97 5.90 2.52; C 4.48 4.61 2.30; C 3.41 3.69 1.99; C 2.15 4.49 2.11; C 2.52 5.84 2.37; Ni -1.95 5.06 1.62; C -2.29 6.47 3.20; C -1.03 5.81 3.38; C -1.29 4.41 3.55; C -2.70 4.22 3.47; C -3.31 5.49 3.26; Ni -0.03 9.93 1.72; C 1.51 10.70 3.02; C 1.20 9.36 3.42; C -0.17 9.32 3.81; C -0.71 10.63 3.64; C 0.33 11.48 3.16"}}, {"copies": 5, "per_nm²": 4.3, "mean_of_all_copies_eV": {"rev-vdW-DF2": 5.19, "r²SCAN+rVV10": 5.8, "optB88-vdW": 5.14, "RPBE": 6.83}, "in_rev-vdW-DF2": {"copies_by_their_bonds": {"Ni to 1 Ni and 2 Si": 2, "Ni to 2 Ni and 1 Si": 1, "C to 1 Ni (×2); C to 1 Si; Ni to 4 Ni and 3 Si": 1, "Ni to 2 Ni and 2 Si": 1}, "bonds_to_the_slab_Å": {"C–Ni": "2.17 to 2.25", "C–Si": "1.94", "Ni–Ni": "2.50 to 2.73", "Ni–Si": "2.16 to 2.35"}, "to_the_nearest_other_copy_Å": "2.07 to 3.36", "contacts_of_bonding_length_between_copies": {"C–Ni": 2, "Ni–Ni": 1}, "mean_bader_charge_e": -0.42, "work_function_eV": 4.24, "largest_move_of_a_slab_atom_Å": 0.71, "structure_Å": "Ni 3.83 5.01 1.62; C 3.69 7.27 4.25; C 2.77 6.43 4.89; C 1.96 5.81 3.91; C 2.40 6.21 2.62; C 3.45 7.24 2.85; Ni 2.23 8.59 1.86; C 2.24 9.77 5.30; C 2.97 10.35 4.28; C 2.22 10.23 3.05; C 0.98 9.56 3.39; C 1.02 9.26 4.75; Ni -0.62 4.20 0.46; C -0.41 3.69 2.39; C -1.38 2.70 2.07; C -0.70 1.38 1.83; C 0.77 1.71 2.01; C 0.90 3.08 2.27; Ni -2.73 7.24 1.55; C -2.72 6.38 3.53; C -4.01 6.95 3.31; C -3.84 8.35 3.08; C -2.45 8.64 3.12; C -1.75 7.41 3.39; Ni 4.81 2.63 1.71; C 4.71 4.25 3.38; C 6.05 3.79 3.12; C 6.12 2.42 3.37; C 4.82 1.96 3.76; C 3.96 3.07 3.76"}}], "denser_layers": "The search stopped once further copies bound over 3.5 eV more weakly than a lone one on PET-MAD. Beyond 4 in the cell further copies bind over 3.5 eV more weakly than a lone one in rev-vdW-DF2, so those rows are forced packings. A real layer may saturate well before that, or take up more by rebuilding the face further.", "whether_the_methods_agree_on_further_copies": {"margin_eV": 0.05, "on_each_member's_sign": {"agree": 3, "disagree": 0}, "on_each_pair's_order": {"agree": 3, "disagree": 0}}, "doubts": ["Some of these results are doubtful; see the notes after them."], "notes_on_the_results": {"doubts": ["With 4 in the cell, atoms of the slab move by up to 1.0 Å, which the listed structures don't show. So those energies include a lifting of atoms or a rebuilding of the face, which wasn't searched for itself. They can lie several eV a cell above the lowest, so no further copy's energy is listed between such a row and the next."]}, "run_times": ["a search for a fragment's layers with the learned potential PET-MAD (135 atoms): 3,659 s on 16 vCPUs (Intel Xeon).", "anneals by molecular dynamics, and relaxations with a learned potential, and not DFT, 5 runs (91 to 135 atoms): 93 to 153 s each on one shared H100.", "relaxations with a learned potential, and not DFT, 5 runs (91 to 135 atoms): 1 to 2 s each on one shared H100.", "rev-vdW-DF2 relaxation of a slab in our DFT code, 23 runs (80 to 135 atoms): 40 to 736 s each on 16 vCPUs (AMD EPYC, Intel Xeon).", "rev-vdW-DF2 single point on a slab in our DFT code, with a search for lower electronic states, 7 runs (80 to 135 atoms): 38 to 853 s each on 16 vCPUs (AMD EPYC, Intel Xeon).", "r²SCAN+rVV10 single point on a slab in our DFT code, with a search for lower electronic states, 6 runs (80 to 135 atoms): 209 to 975 s each on 16 vCPUs (AMD EPYC, Intel Xeon).", "optB88-vdW single point on a slab in our DFT code, with a search for lower electronic states, 6 runs (80 to 135 atoms): 35 to 106 s each on 16 vCPUs (AMD EPYC, Intel Xeon).", "RPBE single point on a slab in our DFT code, with a search for lower electronic states, 6 runs (80 to 135 atoms): 28 to 93 s each on 16 vCPUs (AMD EPYC)."]}